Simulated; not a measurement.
{"formula": "C14H12N4O3", "space_group": "P-1", "property": "electric field gradients and quadrupole couplings", "method": {"name": "r²SCAN+rVV10", "program": "dft", "known_error": "In our tests on 74 crystals, 83 quadrupole couplings of various elements lay typically 10% from the measured ones, and within 25% four times in five, though small ones can be far off."}, "notes": ["The gradients are for atoms at rest. Vzz is the tensor's principal value of largest size. A coupling is the size of eQVzz/h, for the isotope's tabulated quadrupole moment Q (Stone, IAEA, INDC(NDS)-0833, 2021). A site's number counts its element's sites in the structure's order.", "Our tests had no ²H, and no ¹⁴N in a molecule. Where water or a CH₃, NH₃ or NH₄ group turns, a measured coupling is an average, and can be far smaller.", "The remaining notes are on the crystal's structure and ground state.", "In a crystal of molecules, the gap in r²SCAN+rVV10 was typically 35 to 45% narrower than by G₀W₀ in our tests."], "caution": "Some of these results are doubtful; see the notes after them.", "structure": {"cell": {"a": 6.722, "b": 7.349, "c": 12.387, "alpha": 86.88, "beta": 89.97, "gamma": 79.05}, "sites": [["C", "2i", 0.0034, 0.4584, 0.2607], ["C", "2i", 0.0832, 0.4468, 0.3649], ["C", "2i", 0.1054, 0.5246, 0.1742], ["C", "2i", 0.0984, 0.883, 0.886], ["C", "2i", 0.1942, 0.0587, 0.729], ["C", "2i", 0.2457, 0.9506, 0.6288], ["C", "2i", 0.2663, 0.9759, 0.4402], ["C", "2i", 0.2673, 0.5012, 0.3824], ["C", "2i", 0.2881, 0.5818, 0.1926], ["C", "2i", 0.3203, 0.744, 0.0114], ["C", "2i", 0.3465, 0.273, 0.9742], ["C", "2i", 0.3702, 0.5692, 0.2967], ["C", "2i", 0.4557, 0.9002, 0.8569], ["C", "2i", 0.4857, 0.7938, 0.9572], ["H", "2i", 0.0031, 0.3929, 0.4316], ["H", "2i", 0.0543, 0.0768, 0.1475], ["H", "2i", 0.0445, 0.5305, 0.0932], ["H", "2i", 0.032, 0.1166, 0.7286], ["H", "2i", 0.1401, 0.5829, 0.7533], ["H", "2i", 0.1604, 0.8829, 0.4299], ["H", "2i", 0.1896, 0.2617, 0.9853], ["H", "2i", 0.2496, 0.0863, 0.3771], ["H", "2i", 0.2741, 0.1747, 0.7285], ["H", "2i", 0.3312, 0.4919, 0.4633], ["H", "2i", 0.4196, 0.8946, 0.4418], ["H", "2i", 0.5142, 0.6104, 0.3092], ["O", "2i", 0.2255, 0.0664, 0.5409], ["O", "2i", 0.294, 0.7841, 0.6278], ["O", "2i", 0.4181, 0.0418, 0.1999], ["N", "2i", 0.1251, 0.7848, 0.9773], ["N", "2i", 0.2468, 0.9427, 0.8269], ["N", "2i", 0.3935, 0.6518, 0.1058], ["N", "2i", 0.4021, 0.3573, 0.8855]], "relaxed_in": "r²SCAN+rVV10", "starting_structure": "a measured one from the Crystallography Open Database"}, "values": {"sites": {"C1": {"Vzz_1e21_V_per_m2": 3.3, "asymmetry": 0.1}, "C2": {"Vzz_1e21_V_per_m2": 2.99, "asymmetry": 0.08}, "C3": {"Vzz_1e21_V_per_m2": 2.56, "asymmetry": 0.33}, "C4": {"Vzz_1e21_V_per_m2": -3.17, "asymmetry": 0.67}, "C5": {"Vzz_1e21_V_per_m2": 3.14, "asymmetry": 0.44}, "C6": {"Vzz_1e21_V_per_m2": 3.34, "asymmetry": 0.98}, "C7": {"Vzz_1e21_V_per_m2": 5.24, "asymmetry": 0.11}, "C8": {"Vzz_1e21_V_per_m2": 3.04, "asymmetry": 0.13}, "C9": {"Vzz_1e21_V_per_m2": -3.13, "asymmetry": 0.34}, "C10": {"Vzz_1e21_V_per_m2": -1.94, "asymmetry": 0.2}, "C11": {"Vzz_1e21_V_per_m2": 2.17, "asymmetry": 0.93}, "C12": {"Vzz_1e21_V_per_m2": 2.57, "asymmetry": 0.29}, "C13": {"Vzz_1e21_V_per_m2": -2.98, "asymmetry": 0.79}, "C14": {"Vzz_1e21_V_per_m2": 0.76, "asymmetry": 0.39}, "H1": {"Vzz_1e21_V_per_m2": 2.88, "asymmetry": 0.05, "isotope": "2H", "quadrupole_coupling_size_MHz": 0.199, "highest_NQR_line_MHz": 0.152}, "H2": {"Vzz_1e21_V_per_m2": 2.58, "asymmetry": 0.11, "isotope": "2H", "quadrupole_coupling_size_MHz": 0.178, "highest_NQR_line_MHz": 0.139}, "H3": {"Vzz_1e21_V_per_m2": 2.94, "asymmetry": 0.06, "isotope": "2H", "quadrupole_coupling_size_MHz": 0.203, "highest_NQR_line_MHz": 0.156}, "H4": {"Vzz_1e21_V_per_m2": 2.67, "asymmetry": 0.09, "isotope": "2H", "quadrupole_coupling_size_MHz": 0.184, "highest_NQR_line_MHz": 0.142}, "H5": {"Vzz_1e21_V_per_m2": 2.84, "asymmetry": 0.05, "isotope": "2H", "quadrupole_coupling_size_MHz": 0.197, "highest_NQR_line_MHz": 0.15}, "H6": {"Vzz_1e21_V_per_m2": 2.75, "asymmetry": 0.09, "isotope": "2H", "quadrupole_coupling_size_MHz": 0.19, "highest_NQR_line_MHz": 0.147}, "H7": {"Vzz_1e21_V_per_m2": 2.7, "asymmetry": 0.07, "isotope": "2H", "quadrupole_coupling_size_MHz": 0.187, "highest_NQR_line_MHz": 0.144}, "H8": {"Vzz_1e21_V_per_m2": 2.74, "asymmetry": 0.08, "isotope": "2H", "quadrupole_coupling_size_MHz": 0.19, "highest_NQR_line_MHz": 0.146}, "H9": {"Vzz_1e21_V_per_m2": 2.68, "asymmetry": 0.08, "isotope": "2H", "quadrupole_coupling_size_MHz": 0.185, "highest_NQR_line_MHz": 0.143}, "H10": {"Vzz_1e21_V_per_m2": 2.88, "asymmetry": 0.07, "isotope": "2H", "quadrupole_coupling_size_MHz": 0.199, "highest_NQR_line_MHz": 0.153}, "H11": {"Vzz_1e21_V_per_m2": 2.75, "asymmetry": 0.1, "isotope": "2H", "quadrupole_coupling_size_MHz": 0.19, "highest_NQR_line_MHz": 0.147}, "H12": {"Vzz_1e21_V_per_m2": 2.94, "asymmetry": 0.06, "isotope": "2H", "quadrupole_coupling_size_MHz": 0.203, "highest_NQR_line_MHz": 0.156}, "O1": {"Vzz_1e21_V_per_m2": 15.2, "asymmetry": 0.41, "isotope": "17O", "quadrupole_coupling_size_MHz": 9.42, "highest_NQR_line_MHz": 2.74}, "O2": {"Vzz_1e21_V_per_m2": -14.9, "asymmetry": 0.1, "isotope": "17O", "quadrupole_coupling_size_MHz": 9.24, "highest_NQR_line_MHz": 2.77}, "O3": {"Vzz_1e21_V_per_m2": -14.1, "asymmetry": 0.29, "isotope": "17O", "quadrupole_coupling_size_MHz": 8.74, "highest_NQR_line_MHz": 2.58}, "N1": {"Vzz_1e21_V_per_m2": -7.55, "asymmetry": 0.31, "Vzz_axis": "at 56° to its shortest bond (to C)", "isotope": "14N", "quadrupole_coupling_size_MHz": 3.73, "highest_NQR_line_MHz": 3.08}, "N2": {"Vzz_1e21_V_per_m2": -6.11, "asymmetry": 0.18, "Vzz_axis": "at 89° to its shortest bond (to C)", "isotope": "14N", "quadrupole_coupling_size_MHz": 3.02, "highest_NQR_line_MHz": 2.4}, "N3": {"Vzz_1e21_V_per_m2": -7.27, "asymmetry": 0.4, "Vzz_axis": "at 88° to its shortest bond (to N)", "isotope": "14N", "quadrupole_coupling_size_MHz": 3.59, "highest_NQR_line_MHz": 3.05}, "N4": {"Vzz_1e21_V_per_m2": -9.56, "asymmetry": 0.73, "Vzz_axis": "at 35° to its shortest bond (to C)", "isotope": "14N", "quadrupole_coupling_size_MHz": 4.72, "highest_NQR_line_MHz": 4.41}}}, "ground_state": {"method": "r²SCAN+rVV10", "program": "dft", "energy_above_hull_meV_per_atom": 244, "magnetic_order": "none"}, "notes_on_the_results": {"notes": ["By Löwdin's projections, N1's p orbital along the axis of Vzz holds 1.58 electrons, and the two across it 1.19 each on average; N3's p orbital along the axis of Vzz holds 1.49 electrons, and the two across it 1.14 each on average; N4's p orbital along the axis of Vzz holds 1.54 electrons, and the two across it 1.11 each on average. These counts move charge from anions to cations, so they compare only between sites with like neighbours, and to about 0.03 electron. In our tests such counts followed large changes of a gradient, but not always those of about 10%.", "Where the asymmetry is near 1, Vzz's sign and axis say little.", "The remaining notes are on the crystal's structure and ground state.", "Its volume ends 7% smaller than in the measured structure from which it began. The calculation leaves out thermal and zero-point expansion."]}, "run_times": {"this_property": ["r²SCAN+rVV10 single point with electric field gradients (66 atoms, 80 k-points): 25 s on 16 vCPUs (AMD EPYC).", "r²SCAN+rVV10 single point (66 atoms, 80 k-points): 37 s on 16 vCPUs (AMD EPYC).", "Together these used 17 vCPU-minutes."]}}